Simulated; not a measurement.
{"formula": "HfB2O5", "space_group": "P2_1/c", "property": "band gap under pressure", "method": {"name": "r²SCAN, from cells of slightly less and more volume with the shape and atoms relaxed, at 0 K", "program": "dft", "known_error": "In our tests of r²SCAN on nine mostly stiff crystals without moments, the gap's dE/d ln V was on average 1.0 eV from the measured one and its dE/dP 7 meV per GPa, though a soft crystal's error per GPa can be many times that."}, "notes": ["The slopes leave out spin–orbit coupling, which can change them.", "The remaining notes are on the crystal's structure and ground state.", "The gap in r²SCAN is typically 20 to 30% too narrow, by our tests."], "values": {"gap_slope_with_pressure_meV_per_GPa": 6.7, "gap_slope_with_log_volume_eV": -1.6, "least_direct_gap_slope_with_log_volume_eV": -2.01, "hydrostatic_bulk_modulus_GPa": 237}, "measured": ["Measured: bulk modulus 223 GPa (single crystal, synchrotron single-crystal X-ray diffraction in a diamond anvil cell)."], "structure": {"cell": {"a": 4.384, "b": 6.906, "c": 8.97, "beta": 90.72}, "sites": [["Hf", "4e", 0.0012, 0.1123, 0.1707], ["B", "4e", 0.4643, 0.0869, 0.6664], ["B", "4e", 0.4727, 0.7293, 0.5764], ["O", "4e", 0.2132, 0.5903, 0.8206], ["O", "4e", 0.2315, 0.5971, 0.532], ["O", "4e", 0.3051, 0.1551, 0.8082], ["O", "4e", 0.3294, 0.6047, 0.1503], ["O", "4e", 0.3471, 0.2217, 0.5547]], "relaxed_in": "r²SCAN", "starting_structure": "a calculated one from the Materials Project"}, "ground_state": {"method": "r²SCAN", "program": "dft", "energy_above_hull_meV_per_atom": 0, "band_gap_eV": 5.01, "band_gap_with_spin_orbit_eV": 5.0, "magnetic_order": "none"}, "notes_on_the_results": {"notes": ["With 2% less and more volume (steps of 0.02 in ln V), and the shape and atoms relaxed, the pressure changes by +4.95 and −4.55 GPa, which is a bulk modulus of 237 GPa. Each 1% of volume changes a by 0.39%, b by 0.27% and c by 0.33%, and the angles too.", "The r²SCAN gap changes by +29 meV when squeezed and by −35 meV when stretched, so dE/d ln V is −1.60 eV and dE/dP is 6.7 meV per GPa.", "The least direct gap changes by +39 meV when squeezed and by −42 meV when stretched, so its dE/d ln V is −2.01 eV and its dE/dP is 8.5 meV per GPa."]}, "run_times": {"this_property": ["r²SCAN relaxation in a fixed cell, 7 runs (32 atoms, 144 k-points): from 22 s (3 steps) to 37 s (5 steps) on 16 vCPUs (AMD EPYC), summing to 3.5 min.", "r²SCAN single point with band energies, 3 runs (32 atoms, bands at 63 k-points): from 13 s (32 k-points) to 17 s (36 k-points) on 16 vCPUs (AMD EPYC), summing to 43 s.", "Together these used 68 vCPU-minutes."]}}